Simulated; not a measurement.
{"material": "amorphous Al₀.₈Hf₀.₂O₁.₆ on Si", "family": "amorphous insulators on silicon, germanium and other cubic channels", "design": {"channel": "Si", "host": "Al", "guest": "Hf", "share": 0.2, "nitrogen": 0}, "what": "band alignment of amorphous Al₀.₈Hf₀.₂O₁.₆ and Si(001), as the mean of 10 stacks", "method": "A stack is periodic, with two abrupt interfaces on Si(001), and has no native oxide, interlayer or hydrogen. No fixed charge is added. The insulator has just enough extra anions to take the electrons of the faces' cut bonds. The insulator was melted and quenched between the faces by the learned potential PET-MAD, with every mass set to 25 u, under restraints that keep the channel whole, its back bonds free of anions, the anions apart and the film unpolarised. Then r²SCAN relaxed it for up to about eight steps at one k-point, with the channel's inner planes held, and lined up the two sides by the potentials at their atoms. The insulator's edges are medians over 6 cells of the glass alone, which PET-MAD quenched and r²SCAN relaxed. They are from PBE0 with 1/ε∞ of exact exchange, in one snapshot of PET-MAD's zero-point and 300 K vibrations. The channel's edges are HSE06's at r²SCAN's lattice, with the valence edge raised as spin–orbit coupling raises r²SCAN's. The code is our DFT code, but for the channel's lattice and spin–orbit shift and the glass's ε∞, which are VASP's. VASP is version 6.6.1, in our patched build r9 for the channel, and our patched build r10 for the permittivity. Stacks and cells of the glass are tested by their structures, with limits of our own, and those that fail are left out of the means. A stack fails if no chain of bonds leads through its insulator, if it holds a molecule of N₂, or if it partly crystallised. A cell of the glass fails for either of the last two reasons, and also counts as partly crystallised if neighbouring cations' bond-order vectors q₆ overlap by over 0.5 on average. One with a bond between two anions is also run in r²SCAN on 2×2×2 k-points, and fails unless it has a gap of at least 0.5 eV there. Any that fail several tests are counted under only one. The method's own check against measurements was made without these tests. PET-MAD gives forces in two ways, as the gradient of its energy and by a quicker direct prediction, which needn't agree with it. The glass alone was quenched with the gradient. The stacks, and the glasses in the method's own check against measurements, were quenched with the direct forces. On average, the middles of the stacks' films are 94% as dense as the glass. The optical permittivity is from r²SCAN in VASP.", "check_against_measurements": {"summary": "This method failed its check, against internal photoemission from one group on 12 channels and photoemission from seven groups on silicon. Between channels, a change in the insulator's conduction edge over the channel's valence edge was 0.68 eV off (root mean square), where 0.5 was allowed and predicting no change gives 0.70. A change of insulator was 0.69 eV off for electrons, against 0.64, and 0.87 for holes, against 0.92. Without silica, both were about twice as far off as predicting no change. Against internal photoemission, the conduction edges of insulators other than silica lay 0.5 eV too low on silicon, on average, and 0.5 eV too high on germanium. Barriers for holes were 0.7 eV too high on average, and Al₂O₃'s and HfO₂'s on silicon 0.9 to 2.3 eV too high. Nine of the alloy channels weren't compared, SiGe among them. The channel's gap, which the barrier for electrons subtracts, is unchecked, as are the density, the permittivity and the bonds.", "properties": {}}, "caveats": ["The potential feels no long-range field, and it sets where the ions near the interface end up, and so the interface's dipole. Melting eight pairs again in r²SCAN moved their mean barriers by up to 0.7 eV, and the standard errors leave that out.", "A stack has a gap if r²SCAN gives it over 0.3 eV at its one k-point. The others are averaged in, and the mean is unsound if they are the majority.", "By our own rule, a cell is partly crystallised if its cations' strongest Bragg peak is over half a perfect crystal's. Glassy ones have 0.15 to 0.4 of it, and some lie between.", "The hybrid's gaps of these glasses can miss those of real films by about 2 eV either way. Silica's is 9.9 eV against a measured 8.9 (Afanas'ev and Stesmans, 2000)."], "why_null": "On silicon, melts by this potential put the conduction edges of Al₂O₃, AlN and ZrO₂ 0.9 to 1.7 eV below those from internal photoemission, so such melts' barriers are left null where the cations are mostly Al or mostly Zr.", "against_photoemission": "This very pair wasn't compared. In the check's Al₂O₃ on Si, the insulator's conduction edge over the channel's valence edge is 1.37 eV below the median of 4 series of measurements (whose values span 0.6 eV), and the barrier for holes is 1.87 eV above the median of 6 series of measurements (whose values span 1.0 eV). This design may miss by another amount.", "percent_of_stacks_with_a_gap": 100.0, "channel_gap_ev": 1.117, "values": {"electron_barrier_ev": null, "hole_barrier_ev": null, "insulator_gap_ev": 7.037, "density_g_cm3": 4.668, "optical_permittivity": 3.088}, "standard_errors_of_sampling": {"electron_barrier_ev": null, "hole_barrier_ev": null, "insulator_gap_ev": 0.037, "density_g_cm3": 0.026, "optical_permittivity": 0.014}, "standard_deviation_between_stacks_ev": 0.329, "with_the_glass_edges_from": {"r2scan": {"electron_barrier_ev": null, "hole_barrier_ev": null}, "hse06": {"electron_barrier_ev": null, "hole_barrier_ev": null}, "dielectric_dependent_pbe0_at_rest": {"electron_barrier_ev": null, "hole_barrier_ev": null}}, "tests_of_the_structures": {"stacks": {"calculated": 10, "passed": 10}, "cells_of_the_glass": {"calculated": 6, "passed": 6}}, "definitions": "The barrier for holes is the channel's valence edge less the insulator's, and that for electrons is the insulator's conduction edge less the channel's. By our own rule, the glass's valence edge passes over one filled level for every 20 anions, which in oxides usually puts it 0.2 to 0.7 eV under the highest, and with nitrogen can put it further. Its conduction edge passes over up to as many empty levels that are spread over fewer than ten atoms.", "run_times": ["r²SCAN and HSE06 on the channel's crystal in our DFT code (8 atoms): 26 s on 16 vCPUs (Intel Xeon).", "melt and quench of the insulator on the channel with PET-MAD, 10 runs (234 atoms): 643 to 3,903 s each on 16 vCPUs (AMD EPYC, Intel Xeon).", "r²SCAN relaxation of the stack in our DFT code, 10 runs (234 atoms): 98 to 256 s each on 16 vCPUs (AMD EPYC, Intel Xeon).", "melt, quench and vibrations of the glass with PET-MAD, on its energy's gradient, 6 runs (117 atoms): 4,605 to 6,360 s each on 4 vCPUs (AMD EPYC).", "r²SCAN relaxation of the glass in our DFT code, 6 runs (117 atoms): 74 to 332 s each on 16 vCPUs (AMD EPYC).", "levels of the glass in our DFT code, once with HSE06 and twice with dielectric-dependent PBE0, 6 runs (117 atoms): 200 to 386 s each on 16 vCPUs (AMD EPYC)."]}